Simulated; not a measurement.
{"formula": "Li2Mg2Si4O11", "space_group": "P-1", "property": "relaxed structure and formation energy", "method": {"name": "r²SCAN", "program": "dft", "known_error": "On oxides and halides in our tests, it missed measured formation enthalpies by 0.07 eV per atom and volumes by 1% on average. Its competing phases and elements may have used any of our builds. Put on one zero, their energies agreed within 0.13 meV per atom in nine of ten, but about one magnetic run in fifty ended in another state."}, "notes": ["A learned potential took the relaxation's first steps, and DFT finished it. No distortion of lower symmetry was looked for, except any that an order of spins or orbitals brings, so the crystal may be unstable against one.", "The hull is built from a list of measured and predicted phases of these elements, in the same method. Most of those were relaxed by a learned potential and then loosely by DFT, which in a few left the potential's cell as it was.", "A label such as Li1 counts that element's sites, in the structure's order.", "The formation energy is relative to bcc Li, hcp Mg, diamond Si and O₂ molecules.", "Our list of phases has no other structure of this formula, so none was compared.", "The gap in r²SCAN is typically 20 to 30% too narrow, by our tests."], "values": {"formation_energy_eV_per_atom": -2.944, "energy_above_hull_meV_per_atom": 13, "cohesive_energy_eV_per_atom": 5.92, "band_gap_eV": 5.87, "gap_is_direct": false, "least_direct_gap_eV": 5.91, "density_g_per_cm3": 2.86, "volume_Å3_per_atom": 10.72, "magnetic_order": "none", "dimensions_of_bonding": 3, "is_polar": false, "nearest_neighbours_Å": {"Si–O": 1.58, "Li–O": 1.92, "Mg–O": 1.98}, "neighbours": {"Li1": "7 O (4 at 2.01 to 2.22 and 3 at 2.60 to 2.85 Å) and 1 Si at 2.73 Å [1 more O at 3.39 Å]", "Li2": "6 O (5 at 1.92 to 2.29 and 1 at 2.71 Å) and 2 Si at 2.57 and 2.62 Å", "Mg1 and Mg2": "6 O at 1.98 to 2.40 Å [MgO₆ octahedron, uneven bonds, angles 75 to 107°]", "Si1, Si2, Si3 and Si4": "4 O at 1.58 to 1.67 Å [SiO₄ tetrahedron, angles 100 to 121°]", "O1 and O9": "1 Si at 1.61 Å and 3 Mg at 2.02 to 2.40 Å", "O2 and O10": "2 Si at 1.63 to 1.67 Å (129 to 132° apart) and 1 Li at 1.99 to 2.14 Å", "O3": "2 Si at 1.63 and 1.66 Å (131° apart) and 2 Li at 2.29 and 2.79 Å", "O4 and O8": "1 Si at 1.60 Å, 1 Li at 2.01 to 2.20 Å and 2 Mg at 2.11 to 2.26 Å", "O5": "1 Si at 1.60 Å, 2 Li at 1.92 and 2.06 Å and 1 Mg at 2.01 Å", "O6 and O11": "2 Si at 1.61 to 1.65 Å (133 to 137° apart) and 1 Li at 2.60 to 2.71 Å", "O7": "1 Si at 1.58 Å, 1 Mg at 1.98 Å and 2 Li at 2.17 and 2.22 Å"}, "shortest_distances_of_other_pairs_Å": {"Li–Mg": 2.85, "Si–Si": 2.96, "Li–Li": 3.12, "Mg–Si": 3.14, "Mg–Mg": 3.18}, "lowest_mixture_of_other_formulas": [{"formula": "MgSiO3", "space_group": "P2_1/c", "share_of_atoms": 0.526, "formation_energy_eV_per_atom": -3.069, "structure_is_from": "the Materials Project"}, {"formula": "Li2Si2O5", "space_group": "Ccc2", "share_of_atoms": 0.474, "formation_energy_eV_per_atom": -2.833, "structure_is_from": "the Materials Project"}], "energy_above_that_mixture_meV_per_atom": 13}, "structure": {"cell": {"a": 6.881, "b": 7.4, "c": 8.646, "alpha": 99.35, "beta": 101.11, "gamma": 104.73}, "sites": [["Li", "2i", 0.1077, 0.2912, 0.1949], ["Li", "2i", 0.3626, 0.749, 0.8452], ["Mg", "2i", 0.1304, 0.8814, 0.6011], ["Mg", "2i", 0.382, 0.1194, 0.3906], ["Si", "2i", 0.0202, 0.7243, 0.2251], ["Si", "2i", 0.2608, 0.1071, 0.9691], ["Si", "2i", 0.2676, 0.4754, 0.5934], ["Si", "2i", 0.4586, 0.7245, 0.2327], ["O", "2i", 0.0838, 0.9108, 0.3697], ["O", "2i", 0.1006, 0.2381, 0.9425], ["O", "2i", 0.1196, 0.4606, 0.7248], ["O", "2i", 0.1747, 0.3051, 0.4345], ["O", "2i", 0.1779, 0.9046, 0.8417], ["O", "2i", 0.2086, 0.6511, 0.181], ["O", "2i", 0.3188, 0.1149, 0.1569], ["O", "2i", 0.3164, 0.6954, 0.581], ["O", "2i", 0.4364, 0.0845, 0.627], ["O", "2i", 0.4757, 0.2408, 0.9342], ["O", "2i", 0.4806, 0.4537, 0.7043]], "relaxed_in": "r²SCAN", "before_relaxation": {"source": "a calculated one from the Materials Project", "space_group": "P-1", "cell": {"a": 6.961, "b": 7.502, "c": 8.752, "alpha": 99.46, "beta": 101.06, "gamma": 104.81}, "sites": [["Li", "2i", 0.1104, 0.2942, 0.1955], ["Li", "2i", 0.3581, 0.7461, 0.8482], ["Mg", "2i", 0.1311, 0.8802, 0.6011], ["Mg", "2i", 0.3823, 0.1197, 0.3893], ["Si", "2i", 0.0213, 0.7243, 0.2256], ["Si", "2i", 0.2595, 0.1083, 0.9683], ["Si", "2i", 0.2675, 0.4748, 0.5951], ["Si", "2i", 0.4596, 0.7257, 0.2334], ["O", "2i", 0.0859, 0.91, 0.3703], ["O", "2i", 0.1005, 0.24, 0.9416], ["O", "2i", 0.1186, 0.4614, 0.7258], ["O", "2i", 0.1745, 0.3053, 0.436], ["O", "2i", 0.1758, 0.906, 0.8413], ["O", "2i", 0.2096, 0.6511, 0.1815], ["O", "2i", 0.3168, 0.1178, 0.1559], ["O", "2i", 0.3175, 0.6945, 0.584], ["O", "2i", 0.4367, 0.084, 0.6262], ["O", "2i", 0.4753, 0.2398, 0.9332], ["O", "2i", 0.4796, 0.4524, 0.7055]]}}, "notes_on_the_results": {"notes": ["Through its 7 O, Li1 shares edges with 2 Li, 2 Mg and 3 Si, and corners with 5 Si. Through its 6 O, Li2 shares a face with 1 Si, edges with 2 Li, 2 Mg and 1 Si, and corners with 4 Si. Through its 6 O, each Mg shares edges with 2 Li and 4 Mg, and corners with 6 Si. Through their 4 O, Si1 and Si4 each share an edge with 1 Li, and corners with 2 Li, 3 Mg and 3 Si (Si–O–Si 129 to 137°). Through its 4 O, Si2 shares edges with 2 Li, and corners with 2 Li, 2 Mg and 2 Si (Si–O–Si 129 to 132°). Through its 4 O, Si3 shares a face with 1 Li, and corners with 3 Li, 4 Mg and 2 Si (Si–O–Si 131 to 133°).", "The relaxed crystal is itself among the listed phases, one from the Materials Project, and the Materials Project or the COD lists a sample in its space group.", "No moments survive from a start with parallel spins.", "The band gap is indirect, from a point near k = (−0.48, 0.24, 0.5) to Γ. The least direct gap lies at Γ. Here k is in the reciprocal axes of the conventional cell."]}, "run_times": {"relaxation_and_ground_state": ["The learned potential PET-MAD, first guess at the structure, which DFT may not use (38 atoms): 14 s on 4 vCPUs (AMD EPYC).", "r²SCAN single point, 2 runs (38 atoms): 18 s (30 k-points, spin-polarised) and 20 s (112 k-points) on 16 vCPUs (AMD EPYC).", "r²SCAN relaxation (38 atoms, 30 k-points, 5 steps): 15 s on 16 vCPUs (AMD EPYC).", "r²SCAN single point with band energies, 3 runs (38 atoms, 30 k-points): from 10 s (bands at 22 k-points) to 27 s (bands at 105 k-points) on 16 vCPUs (AMD EPYC), summing to 47 s.", "Together these used 28 vCPU-minutes."]}}